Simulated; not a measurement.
{"formula": "VNi2Pd", "space_group": "I4/mmm", "property": "electric field gradients and quadrupole couplings", "method": {"name": "r²SCAN", "program": "our DFT code", "known_error": "In our tests on 74 crystals, none a known magnet or with a U, 83 quadrupole couplings lay typically 10% from the measured ones, but small ones can be far off, and in four salts with nearly degenerate d orbitals Fe's Mössbauer splittings were mostly 1.6 to 3 times too large."}, "notes": ["The gradients are for atoms at rest. Vzz is the tensor's principal value of largest size. A coupling is the size of eQVzz/h, for the isotope's tabulated quadrupole moment Q (Stone, IAEA, INDC(NDS)-0833, 2021).", "The gradient at Pd is what is left of large parts that cancel. In our repeats of gradients over 0.3 × 10²¹ V/m² that passed our other checks, our DFT code's and VASP's sizes differed by over a quarter at 3 of 36 sites of Pd and 12 of 55 of Pt.", "The gradient at Ni is less sure than the known error says. In our repeats of gradients over 0.3 × 10²¹ V/m² that passed our other checks, our DFT code's and VASP's sizes differed by over a quarter at 17 of 48 sites of Ni and 12 of 44 of Ir, against 4% of all others.", "The gradients are those of the magnetic state, whose order, uneven filling of the orbitals or slight distortion can give a site a gradient or an asymmetry that the structure's symmetry forbids. Where it makes a site's atoms differ, the largest is given. An NQR line leaves out the hyperfine field of that order, which would split it.", "The remaining notes are on the crystal's structure and ground state.", "r²SCAN can give a metal moments that are too large, or that the real one lacks, and can choose the wrong order."], "caution": "Some of these results are doubtful; see the notes after them.", "structure": {"cell": {"a": 3.641, "c": 7.302}, "sites": [["V", "2a", 0, 0, 0], ["Ni", "4d", 0, 0.5, 0.25], ["Pd", "2b", 0, 0, 0.5]], "relaxed_in": "r²SCAN", "starting_structure": "a calculated one from the Alexandria database"}, "values": {"sites": {"V": {"Vzz_1e21_V_per_m2": 0.67, "asymmetry": 0.48, "Vzz_axis": "along c", "isotope": "51V", "quadrupole_coupling_size_MHz": 0.847, "highest_NQR_line_MHz": 0.177}, "Ni": {"Vzz_1e21_V_per_m2": -0.19, "asymmetry": 0.92, "isotope": "61Ni", "quadrupole_coupling_size_MHz": 0.761, "highest_NQR_line_MHz": 0.431}, "Pd": {"Vzz_1e21_V_per_m2": -9.42, "asymmetry": 0.04, "isotope": "105Pd", "quadrupole_coupling_size_MHz": 150, "highest_NQR_line_MHz": 45.1}}}, "ground_state": {"method": "r²SCAN", "program": "our DFT code", "energy_above_hull_meV_per_atom": 69, "magnetic_order": "antiferromagnetic"}, "notes_on_the_results": {"notes": ["By Löwdin's projections, V's d orbitals hold 3.88 electrons, and dxy + dx²−y² − (dxz + dyz)/2 − dz² is −0.01, with z along the axis of Vzz. These counts move charge from anions to cations, so they compare only between sites with like neighbours, and to about 0.03 electron. A positive imbalance makes Vzz more positive, but uneven p orbitals, which aren't counted, often outweigh it.", "At Ni and Pd, a coarser mesh of k-points may change the gradient by up to a quarter, or by 0.04 × 10²¹ V/m² where it is small.", "Where the asymmetry is near 1, Vzz's sign and axis say little."]}, "run_times": {"this_property": ["Our DFT code, r²SCAN single point with electric field gradients, 2 runs (8 atoms, spin-polarised): 36 s (1,960 k-points) and 63 s (4,212 k-points) on 16 vCPUs (AMD EPYC).", "Our DFT code, r²SCAN single point (8 atoms, 2,400 k-points, spin-polarised): 61 s on 16 vCPUs (AMD EPYC).", "Together these used 43 vCPU-minutes."]}}